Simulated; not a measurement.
{"step": "Mo(acac)3* → Mo(acac)2* + acac*", "covered_by": "C2H5*, 6 in the cell, or 3.4 a nm²", "abbreviations": {"acac": "acetylacetonate, C5H7O2"}, "face": "Mo(110)", "about": "Part of a network of reactions for the thermal atomic layer deposition of Mo on itself. The slab was cut from the crystal at rev-vdW-DF2's lattice (a = 3.149 Å), and is 6.7 Å thick, with its lowest 50% of atoms held. In rev-vdW-DF2's tests of this slab with Cl, CO and an adatom, a finer k-mesh than the energies' moved an energy of adsorption by up to 0.03 eV (1.5%), a wider cell (where the site was the same) by 0.02 eV (0.8%), and more held layers by 0.02 eV (0.9%), where the percentages are of those energies' mean size. ", "method": "Plane-wave PAW DFT in our DFT code. rev-vdW-DF2 made the structures and vibrations, from starts that learned potentials proposed, and r²SCAN+rVV10, optB88-vdW and RPBE are single points on those structures. optB88-vdW is close kin to rev-vdW-DF2, so their agreement shows little. RPBE has no dispersion, so it binds large fragments too weakly, to the slab and to each other. A star marks what is adsorbed. Energies are electronic, with no zero-point energy unless they say so. PET-MAD ran with D3 dispersion. The slab is Mo100, with its lowest 50 atoms held, in a cell of 1.75 nm² by 27.5 Å, with a dipole correction. Its k-mesh is 2×2 shifted for structures and 3×3 for energies, which are extrapolated from a Gaussian smearing of 0.2 eV. Each energy had a search for lower electronic states. rev-vdW-DF2's also tested for a magnet, and the other methods have spin only where it found one. In a bond or a structure the slab's atoms are marked (s) and the layer's (l), and z is from the slab's highest atom under the layer alone. Atoms count as bonded within 1.22 times the sum of their covalent radii plus 0.1 Å, and hollows of different stacking aren't told apart. Wavenumbers are with the slab held still, so by the reduced mass the stretch of a bond to one of its atoms is too low, by up to about half where that atom is much the lighter. The layer is held still too, so the stretch of a heavy atom's bond to one of its light atoms can be several times too low. The layer's copies are spectators, and whatever the equation names is added to them. Every structure has that same count, which stay whole on the slab but are arranged anew, and its energy is taken against the layer alone, as its own search arranged it, which needn't be the lowest way. What is added can squeeze the spectators into the rest of a small cell, which can cost more than on a wide face at this coverage. Only a metal atom that is added, bare or in a complex, may bond to spectators, and not if one of its ligands is their like. Any other bond to one counts as another species, and so as another step. Whether such a layer would form, or last at a process's temperature, isn't tested here. Each reactant and product is at its lowest found, in a cell of its own with the whole layer. But Mo(acac)3* was sought by landing the free molecule, so a lower form may lie behind a barrier. A path may pass through such a form, and the values still count from the given one.", "the_layer_alone_in_rev-vdW-DF2": {"copies_by_their_bonds": {"C to 1 Mo; C to 3 Mo; H to 1 Mo": 3, "C to 1 Mo; C to 3 Mo; H to 1 Mo (×2)": 2, "C to 1 Mo; C to 3 Mo; H to 1 Mo (×3)": 1}}, "search": "The learned potential PET-MAD began 32 scans, tried tops in 160 further arrangements of the spectators, and refined the lowest. DFT tried 1 of its lowest paths, and a lower one may exist. Moves between sites, of the spectators too, are taken to be faster than the step.", "known_errors": ["Against 15 barriers of small molecules on Ru, Rh, Ir and NiAl, derived from measurements (three are those of functionals that match molecular beams, one of them RPBE), the mean absolute error was 0.41 eV (46% of the mean size) in rev-vdW-DF2, 0.50 (55%) in r²SCAN+rVV10, 0.35 (39%) in optB88-vdW and 0.16 (18%) in RPBE. On average rev-vdW-DF2 put the 7 from the gas 0.56 eV (77%) too low, the 5 splittings on the surface 0.29 eV (31%) too low and the 3 recombinations 0.28 eV (22%) too high. In rev-vdW-DF2, 29 differences between them of over 0.2 eV (0.87 on average) were 58% off, and 86% had the right sign. So rev-vdW-DF2 missed our pass mark (0.2 eV and 25%, with differences under 50% off and 85% right in sign). RPBE met it. Trends between faces are barely tested. No measured case had a halogen, a precursor or a large ligand, or was on Mo or a silicide.", "In all 26 whole reactions that were checked against tabulated enthalpies (of metal halides, carbonyls and RuO₄), all four methods put the way from the gaseous precursor to the film too far uphill, by a mean 1.6 to 1.9 eV a molecule (47% to 57% of the mean size). Their spread doesn't show this error, and how it's shared among the steps is unknown.", "That check is of clean faces. Among spectators only two values were checked, water's binding among O on Ru and CO's barrier to burning among O on Rh (with 0.44 of a layer, against the measured 0.5), and the mean absolute error was 0.18 eV (20% of the mean size) in rev-vdW-DF2, 0.33 (37%) in r²SCAN+rVV10, 0.18 (21%) in optB88-vdW and 0.27 (30%) in RPBE. These are too few for a pass.", "A lower arrangement may exist. A fragment that is no step's reactant has seldom had such a start.", "Of 161 random states and tops on covered faces, a search twice as long from another seed found one lower by over 0.1 eV for 29 (18%), by 1.12 eV at most, and only a higher one for 25. It found one for 1 of the 2 that had none.", "In 14 random cases with no spin in the narrower cells, VASP's r²SCAN+rVV10 gave the saddles' heights over their two ends within 0.008 eV of this program's on average (1.0% of their mean size), and 0.04 eV at worst."], "outcome": "The top is a saddle that was converged on DFT's forces, with a negative curvature along its mode. DFT relaxations from its two sides gave the structures before and after it. Those could stop at 0.05 eV/Å, so either may be a shelf and no true minimum.", "top_above_the_reactants_eV": {"covered": {"rev-vdW-DF2": 0.24, "r²SCAN+rVV10": 0.3, "optB88-vdW": 0.12, "RPBE": -0.38, "range": "0.68 eV, 262% of their mean size (0.18 eV without RPBE)"}, "clean": {"rev-vdW-DF2": 1.02, "r²SCAN+rVV10": 1.27, "optB88-vdW": 0.94, "RPBE": 1.58}}, "top_above_the_free_molecule_eV": {"covered": {"rev-vdW-DF2": -3.62, "r²SCAN+rVV10": -3.75, "optB88-vdW": -3.82, "RPBE": 1.78, "range": "5.60 eV, 173% of their mean size (0.20 eV without RPBE)", "signs": "differ, but only by RPBE's"}, "clean": {"rev-vdW-DF2": -5.81, "r²SCAN+rVV10": -6.01, "optB88-vdW": -5.56, "RPBE": -0.41}}, "rise_of_the_top_from_the_clean_face_eV": {"rev-vdW-DF2": 2.19, "r²SCAN+rVV10": 2.26, "optB88-vdW": 1.74, "RPBE": 2.19, "range": "0.52 eV, 25% of their mean size (0.52 eV without RPBE)", "signs": "agree"}, "entrance": "PET-MAD pressed the molecule through the layer onto the slab and lifted it off in several ways, and DFT relaxed only the highest point of the lowest one or two, with the height of its centre held and springs that keep its bonds from stretching far, which can raise it. A point whose layer then moved by over 0.8 Å is passed over, so the easiest way in may be lower. It lay 4.6 Å from the slab, and at -0.39 eV against the free molecule in rev-vdW-DF2. So no clear barrier over the gas was seen, but the potential may hide one further in.", "rates": {"about": "By transition-state theory, at kT/h over the highest in free energy of the top and the two sides, with no tunnelling, diffusion or count of equivalent paths. Where two fragments meet, a constant is per site, and is to be multiplied by both coverages. The adsorbate's atoms vibrate harmonically on a rigid slab, with imaginary modes and those under 50 cm⁻¹ raised to that, which understates the entropy of what is loosely bound. They leave out the layer's own vibrations and the entropy of its arrangements. The products apart have no energy here, so no rise to them is counted.", "°C": [200, 300, 400], "forward": {"rev-vdW-DF2_zero_point_change_to_the_top_eV": 0.03, "rev-vdW-DF2_prefactor_over_the_top_at_300_°C_per_s": "3.0e+14", "log10_rate_constant_per_s": {"rev-vdW-DF2": [11.4, 12.0, 12.5], "r²SCAN+rVV10": [10.8, 11.5, 12.0], "optB88-vdW": [12.7, 13.1, 13.1], "RPBE": [13.0, 13.1, 13.1], "range": [2.2, 1.6, 1.1], "range_without_RPBE": [1.9, 1.6, 1.1]}}, "from_the_gas": {"about": "Of an ideal gas that is trapped at every collision, and then either leaves or takes this step, on 15 sites a nm². It assumes a free way to where the path begins, which may be a ready hole in the layer, so the real chance may be orders of magnitude lower.", "collisions_per_site_and_s_at_10_Pa": [4100.0, 3700.0, 3400.0], "log10_chance_per_collision_if_the_way_in_is_free": {"rev-vdW-DF2": [0.0, 0.0, 0.0], "r²SCAN+rVV10": [0.0, 0.0, 0.0], "optB88-vdW": [0.0, 0.0, 0.0], "RPBE": [-34.4, -30.5, -27.8], "range": [34.4, 30.5, 27.8], "range_without_RPBE": [0.0, 0.0, 0.0]}}}, "in_rev-vdW-DF2": {"apart": {"Mo(acac)3*": "Mo to 4 Mo; C to 1 Mo (×5); H to 1 Mo (×2); C to 3 Mo; O to 1 Mo (×4); O to 2 Mo; C to 2 Mo"}, "along_the_path": {"before": {"eV_against_the_top_on_the_structures_mesh": -0.06, "parting_Mo1–O29_Å": 2.46, "bonded": "Mo to 4 Mo; O to 1 Mo (×2); C to 2 Mo (×2); O to 2 Mo (×2); C to 1 Mo"}, "top": {"eV_against_the_top_on_the_structures_mesh": 0.0, "parting_Mo1–O29_Å": 2.92, "bonded": "Mo to 4 Mo; O to 1 Mo (×2); C to 2 Mo (×2); O to 2 Mo (×2); C to 1 Mo"}, "after": {"eV_against_the_top_on_the_structures_mesh": -0.05, "parting_Mo1–O29_Å": 3.23, "bonded": "Mo to 4 Mo; O to 1 Mo (×2); C to 2 Mo (×2); O to 2 Mo (×2); C to 1 Mo"}}, "at_the_top": {"bonds_to_the_slab_Å": {"Mo1–Mo(s)": [2.61, 2.71, 2.84, 3.07], "O7–Mo(s)": [2.25], "C20–Mo(s)": [2.37, 2.51], "O21–Mo(s)": [2.09, 2.21], "C22–Mo(s)": [2.37, 2.38], "C24–Mo(s)": [2.19], "O29–Mo(s)": [2.13, 2.25], "O43–Mo(s)": [2.31]}, "own_bonds_Å": {"C2–C6": 1.49, "Mo1–O7": 2.1, "C6–O7": 1.32, "C6–C8": 1.39, "C8–C10": 1.41, "C10–C11": 1.51, "Mo1–O15": 2.1, "C10–O15": 1.28, "C16–C20": 1.51, "C20–O21": 1.41, "C20–C22": 1.49, "C22–C24": 1.5, "C24–C25": 1.51, "C24–O29": 1.42, "C30–C34": 1.5, "Mo1–O35": 2.1, "C34–O35": 1.28, "C34–C36": 1.4, "C36–C38": 1.4, "C38–C39": 1.48, "Mo1–O43": 2.07, "C38–O43": 1.32}, "bader_charge_e": -2.39, "bader_charges_e": {"Mo1": 1.18, "C2": -0.0, "C6": 0.65, "O7": -1.17, "C8": -0.04, "C10": 0.73, "C11": 0.02, "O15": -1.13, "C16": 0.03, "C20": 0.26, "O21": -1.07, "C22": -0.31, "C24": 0.28, "C25": 0.04, "O29": -1.07, "C30": 0.02, "C34": 0.74, "O35": -1.14, "C36": -0.04, "C38": 0.64, "C39": 0.02, "O43": -1.16}, "work_function_eV": {"the_layer_alone": 3.22, "with_it": 2.85}, "wavenumbers_cm-1": "52i 48 63 74 80 90 95 101 108 113 121 130 136 155 169 175 179 185 193 212 219 223 225 231 235 238 254 257 268 270 285 292 293 305 318 358 376 411 422 428 438 439 474 498 505 508 550 552 572 604 621 637 643 660 725 771 773 778 857 897 909 913 928 944 950 987 993 995 998 1003 1004 1007 1007 1011 1023 1045 1108 1129 1159 1165 1182 1247 1264 1302 1327 1330 1332 1333 1335 1338 1340 1345 1386 1389 1401 1403 1408 1411 1413 1417 1417 1422 1428 1433 1451 1469 1506 1522 2804 2853 2885 2887 2934 2939 2940 2970 2971 2973 2979 2989 3000 3022 3023 3033 3037 3037 3039 3086 3096", "to_the_nearest_spectators_Å": ["H19–H(l) 1.89", "H28–H(l) 1.92", "H41–H(l) 1.97"], "structure_Å": "Mo1 0.00 0.00 2.02; C2 3.31 -2.42 3.54; H3 3.40 -3.22 4.29; H4 3.86 -1.53 3.91; H5 3.80 -2.74 2.60; C6 1.89 -2.06 3.28; O7 1.69 -1.22 2.28; C8 0.88 -2.57 4.09; H9 1.19 -3.27 4.87; C10 -0.50 -2.29 4.00; C11 -1.48 -2.92 4.95; H12 -1.05 -3.80 5.46; H13 -1.78 -2.19 5.71; H14 -2.38 -3.23 4.40; O15 -1.00 -1.45 3.16; C16 0.24 6.72 3.15; H17 -0.05 6.08 4.00; H18 -0.55 7.47 2.97; H19 1.16 7.25 3.42; C20 0.43 5.85 1.92; O21 -0.77 5.17 1.64; C22 1.68 5.04 1.86; H23 2.46 5.50 2.49; C24 1.78 3.54 1.97; C25 2.45 3.06 3.23; H26 3.43 3.54 3.35; H27 1.82 3.33 4.11; H28 2.57 1.97 3.24; O29 0.61 2.83 1.63; C30 0.77 1.33 6.15; H31 1.81 1.68 6.03; H32 0.25 2.00 6.85; H33 0.83 0.32 6.59; C34 0.10 1.26 4.80; O35 0.68 0.51 3.94; C36 -1.05 2.01 4.54; H37 -1.42 2.65 5.35; C38 -1.79 2.06 3.36; C39 -2.94 2.99 3.26; H40 -2.81 3.64 2.37; H41 -3.86 2.41 3.10; H42 -3.05 3.61 4.15; O43 -1.57 1.32 2.28; Mo(s) 1.59 -1.25 0.03; Mo(s) 0.83 1.36 -0.05; Mo(s) -1.09 -1.29 -0.10; Mo(s) -1.94 1.26 0.00; Mo(s) -1.05 6.39 -0.03; Mo(s) 1.58 6.40 -0.07; Mo(s) -0.30 3.80 -0.03; Mo(s) 2.64 3.94 -0.01; H(l) 2.82 8.01 2.91; H(l) 3.55 0.79 2.09; H(l) -5.06 3.36 1.85"}}, "notes": ["The two faces' tops are bound in unlike ways, so their difference includes a change of path.", "Where a top lies below the reactants or the products, the barrier is only the rise to the higher of those.", "In RPBE the reactant lies above the free molecule at this structure, so barriers and rates from that state mean little there."], "run_times": ["a search for a fragment's layers with the learned potential PET-MAD (233 atoms): 8,988 s on 16 vCPUs (AMD EPYC).", "anneals by molecular dynamics, and relaxations with a learned potential, and not DFT (142 atoms): 58 s on one shared H100.", "relaxations with a learned potential, and not DFT (142 atoms): 1 s on one shared H100.", "rev-vdW-DF2 relaxation of a slab in our DFT code, 4 runs (142 atoms): 191 to 238 s each on 16 vCPUs (AMD EPYC).", "rev-vdW-DF2 single point on a slab in our DFT code, with a search for lower electronic states, 2 runs (142 atoms): 90 to 806 s each on 16 vCPUs (AMD EPYC).", "a search for a fragment's poses with the learned potential PET-MAD (143 atoms): 2,936 s on 16 vCPUs (AMD EPYC).", "a search for a step's saddles with the learned potential PET-MAD, 2 runs (143 to 185 atoms): 4,518 to 6,085 s each on 16 vCPUs (AMD EPYC, Intel Xeon).", "a search for a fragment's poses among spectators with the learned potential PET-MAD (185 atoms): 3,606 s on 16 vCPUs (AMD EPYC).", "rev-vdW-DF2 search for a saddle and its ends in our DFT code, with the learned potential PET-MAD choosing the steps (185 atoms): 1,714 s on 16 vCPUs (AMD EPYC).", "a run of our DFT code that needed more memory, 2 runs (142 to 185 atoms): 237 to 438 s each on 16 vCPUs (AMD EPYC).", "rev-vdW-DF2 single point on a slab in our DFT code, with a search for lower electronic states, 2 runs (142 to 185 atoms): 478 to 542 s each on 32 vCPUs (AMD EPYC).", "r²SCAN+rVV10 single point on a slab in our DFT code, with a search for lower electronic states, 2 runs (142 to 185 atoms): 502 to 672 s each on 16 vCPUs (AMD EPYC, Intel Xeon).", "optB88-vdW single point on a slab in our DFT code, with a search for lower electronic states, 2 runs (142 to 185 atoms): 171 to 176 s each on 16 vCPUs (AMD EPYC).", "RPBE single point on a slab in our DFT code, with a search for lower electronic states, 2 runs (142 to 185 atoms): 120 to 284 s each on 16 vCPUs (AMD EPYC, Intel Xeon).", "rev-vdW-DF2 force constants of an adsorbate by finite differences in our DFT code, 8 runs (185 atoms): 1,545 to 2,477 s each on 16 vCPUs (AMD EPYC, Intel Xeon)."]}